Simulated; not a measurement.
{"molecule": "Cr(CO)4(OH2)", "what": "The cross section and rate for the ionisation of aquatetracarbonylchromium by electrons, with its polarisability, in the gas", "formula": "C4H2CrO5", "ligands": {"CO": "carbonyl", "OH2": "aqua"}, "about": "Each species is calculated as one molecule in vacuum, in its lowest form found. Molecules are chosen to fill series, and some have never been made.", "series": ["The ions of M(CO)4(OH2), in the gas", "The ions of Cr(CO)4L (L neutral), in the gas"], "method": {"structure": "The lowest form found of the neutral, a singlet, from starts that the learned potential OrbMol-v2 proposed. It was relaxed in ωB97X-D3(BJ), in PySCF.", "cross_section": "The binary-encounter-Bethe (BEB) model of Kim and Rudd (Phys. Rev. A 50, 3954), a formula with no fitted constant, on the binding and kinetic energies of Hartree–Fock orbitals from PySCF 2.15.1. Those are in def2-TZVP. The level with the largest share (100%) of the orbital that ωB97X-D3(BJ)'s ion lacks is moved to ωB97M-V's vertical ionisation energy, as is any that lies above that, and the others keep Hartree–Fock's energies, which are often too deep. The rates depend strongly on those levels, so they're rougher than the peak. It's the total over all the ions that a collision gives, but leaves out excitation followed by autoionisation. Orbitals of like energies are listed together. Atoms beyond Ne have that basis uncontracted, and SBKJC core potentials, after Huo and Kim (Chem. Phys. Lett. 319, 576). Ionisation from those cores is left out.", "on_G₀W₀'s_levels": "The same sum, on ωB97X-D3(BJ)'s orbitals in that basis, with their binding energies from PySCF's G₀W₀ (density-fitted, by analytic continuation), and with no level moved. Each estimates a band of the photoelectron spectrum, without spin–orbit coupling, though beyond about 20 eV a real band often breaks up into satellites. Levels that DFT puts deeper than 40 eV only keep DFT's energies, and are marked so. A level's make-up is Löwdin's, in the free atoms' orbitals.", "dipole_and_polarisability": "ωB97M-V without its VV10 term, in PySCF, with all electrons in x2c-TZVPPall and diffuse functions. The polarisability is the electronic part alone, from the dipole in small static fields."}, "checks_against_measurements": ["On 1 measured peak cross section of a transition metal's compound, BEB on Hartree–Fock's levels is off by 0.30 Å² (2.0%), but that is too few to judge. BEB on G₀W₀'s levels is off by 9.7%.", "The rates, and the cross sections away from the peak, aren't checked.", "On 23 measured first photoelectron bands of transition metals' compounds (mostly closed shells), G₀W₀ is off by a mean of 0.25 eV (2.6%) and at most 0.7 eV, which passes the limit of 5% that was set beforehand. Their deeper levels aren't checked.", "On 16 measured polarisabilities (of hydrides, halides, three metallocenes and OsO4), ωB97M-V is off by a mean of 0.31 Å³ (3.6%), which passes the limit of 6% that was set beforehand, as do its trends. It had no case like this one, so this counts as unchecked."], "doubts": ["Some of these results are doubtful; see the notes after them."], "vertical_ionisation_energy_eV": {"ωB97M-V": 7.23, "PBE0-D3(BJ)": 7.48, "r²SCAN-D4": 7.7, "B2GP-PLYP-D3(BJ)": 8.38}, "Hartree–Fock_orbitals_[binding_eV,kinetic_eV,electrons]": [[8.4, 93.0, 4, "moved to the ionisation energy"], [9.1, 100.6, 2], [15.4, 55.9, 6], [16.2, 54.2, 4], [16.7, 54.9, 6], [17.2, 51.1, 8], [18.2, 54.7, 2], [19.3, 57.8, 2], [20.8, 69.5, 4], [21.5, 69.7, 2], [22.2, 58.0, 2], [22.3, 49.4, 2], [39.6, 75.3, 6], [40.6, 77.4, 4], [60.4, 83.1, 6], [95.4, 45.7, 2], [308.8, 436.2, 8], [561.4, 794.4, 10]], "BEB_cross_section_Å²": {"8 eV": 0.19, "10 eV": 0.778, "12 eV": 1.4, "15 eV": 2.17, "20 eV": 4.45, "30 eV": 9.49, "50 eV": 14.5, "70 eV": 16.4, "100 eV": 16.9, "200 eV": 14.7, "500 eV": 9.36, "1000 eV": 5.86}, "its_peak": {"eV": 96, "Å²": 16.9}, "BEB_rate_coefficient_for_Maxwellian_electrons_m³_per_s": {"kT = 2 eV": {"value": 8.1e-16, "with_the_methods'_highest_and_lowest_ionisation_energies": [4.3e-16, 8.1e-16]}, "kT = 3 eV": {"value": 4.1e-15, "with_the_methods'_highest_and_lowest_ionisation_energies": [2.7e-15, 4.1e-15]}, "kT = 5 eV": {"value": 2e-14, "with_the_methods'_highest_and_lowest_ionisation_energies": [1.6e-14, 2e-14]}, "kT = 10 eV": {"value": 1e-13, "with_the_methods'_highest_and_lowest_ionisation_energies": [8.9e-14, 1e-13]}}, "on_G₀W₀'s_levels": {"G₀W₀_levels_[binding_eV,kinetic_eV,electrons,make-up]": [[7.3, 96.6, 4, "66% Cr 3d, 22% O 2p"], [7.5, 98.9, 2, "69% Cr 3d, 20% O 2p"], [13.4, 55.5, 2, "39% O 2p, 33% C 2s"], [13.5, 61.6, 4, "32% O 2p, 26% C 2s"], [14.5, 55.5, 4, "70% O 2p, 27% C 2p"], [14.9, 52.9, 4, "60% O 2p, 32% C 2p"], [14.9, 62.3, 2, "91% O 2p"], [15.4, 52.7, 6, "60% O 2p, 31% C 2p"], [15.6, 50.6, 2, "56% O 2p, 36% C 2p"], [15.8, 57.5, 2, "53% O 2p, 23% C 2p"], [17.6, 60.6, 2, "79% O 2p"], [17.8, 70.1, 4, "54% O 2p, 20% O 2s"], [18.4, 69.9, 2, "55% O 2p, 20% O 2s"], [18.9, 55.1, 2, "30% C 2s, 28% O 2p"], [21.2, 50.4, 2, "70% O 2p, 27% H 1s"], [33.5, 78.1, 4, "57% O 2s"], [34.3, 76.6, 6, "62% O 2s"], [52.4, 82.7, 6, "98% Cr 3p", "DFT's"], [82.4, 45.5, 2, "95% Cr 3s", "DFT's"], [282.2, 435.4, 8, "99% C 1s", "DFT's"], [524.7, 793.7, 10, "100% O 1s", "DFT's"]], "BEB_cross_section_Å²": {"8 eV": 0.209, "10 eV": 0.931, "12 eV": 1.59, "15 eV": 2.64, "20 eV": 6.19, "30 eV": 12.0, "50 eV": 17.6, "70 eV": 19.5, "100 eV": 19.8, "200 eV": 17.0, "500 eV": 10.7, "1000 eV": 6.66}, "its_peak": {"eV": 92, "Å²": 19.9}, "BEB_rate_coefficient_for_Maxwellian_electrons_m³_per_s": {"kT = 2 eV": 9.7e-16, "kT = 3 eV": 5.1e-15, "kT = 5 eV": 2.6e-14, "kT = 10 eV": 1.3e-13}, "agreement": "Its first level, at 7.27 eV, is within 1% of ωB97M-V's vertical ionisation energy. Its peak is 18% above that on Hartree–Fock's levels, and its rate at kT = 3 eV is 24% above theirs."}, "in_ωB97M-V": {"dipole_moment_D": 7.15, "mean_polarisability_Å³": 15.4}, "atoms_in_ωB97X-D3(BJ)_Å": "Cr 0.000 0.000 0.000; C 0.640 0.761 -1.542; O 1.048 1.239 -2.504; C -1.532 -0.498 -0.859; O -2.502 -0.816 -1.388; C -0.848 1.665 0.340; O -1.401 2.663 0.409; C 0.762 -1.626 -0.618; O 1.161 -2.574 -1.116; O 0.256 -0.468 2.045; H 0.427 -1.366 2.341; H -0.237 -0.013 2.734", "notes_on_the_results": {"doubts": ["The double hybrid lies 0.69 eV outside the other functionals' range for the vertical ionisation energy. Either side may be wrong, as where one determinant describes a species badly."]}, "run_times": ["ωB97X-D3(BJ) relaxations of a neutral species, with its vibrations, and its single points in four functionals and with spin–orbit coupling, and its ions at that structure, its Hartree–Fock orbitals and its dipole in small fields, in PySCF (12 atoms): 2,470 s on 8 vCPUs (AMD EPYC).", "ωB97X-D3(BJ) single points of a neutral and its cation, with the neutral's Hartree–Fock orbitals and G0W0 levels, in PySCF (12 atoms): 236 s on 8 vCPUs (Intel Xeon)."]}